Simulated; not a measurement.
{"formula": "Fe14AlGe", "space_group": "Cmmm", "property": "magnetic moments under pressure", "method": {"name": "r²SCAN, from cells of slightly less and more volume with the shape and atoms relaxed, at 0 K", "program": "dft", "known_error": "In our tests of r²SCAN on three strongly magnetic metals, the net moment's fall with pressure was within 12% of the measured one in two of them, but three times too small in YFe₂, and in 29 crystals whose d ln m/d ln V was 1 or more, another meta-GGA found no magnetic order in half, and typically differed by a factor of two in the rest."}, "notes": ["The remaining notes are on the crystal's structure and ground state.", "r²SCAN puts the magnetic metals Cr, Fe and Co too low in energy beside many of their compounds, so one that has been made can seem unstable, most of all where that element is among its competing phases.", "r²SCAN can give a metal moments that are too large, or that the real one lacks, and can choose the wrong order."], "caution": "Some of these results are doubtful; see the notes after them.", "values": {"log_moment_slope_with_log_volume": 0.62, "hydrostatic_bulk_modulus_GPa": 164}, "structure": {"cell": {"a": 5.944, "b": 8.027, "c": 8.004}, "sites": [["Fe", "2a", 0, 0, 0], ["Fe", "2b", 0.5, 0, 0], ["Fe", "4e", 0.25, 0.25, 0], ["Fe", "4f", 0.25, 0.25, 0.5], ["Fe", "8n", 0, 0.252, 0.2543], ["Fe", "8o", 0.2489, 0, 0.2446], ["Al", "2c", 0.5, 0, 0.5], ["Ge", "2d", 0, 0, 0.5]], "relaxed_in": "r²SCAN", "starting_structure": "a calculated one from the Alexandria database"}, "ground_state": {"method": "r²SCAN", "program": "dft", "energy_above_hull_meV_per_atom": 30, "magnetic_order": "ferromagnetic"}, "notes_on_the_results": {"notes": ["With 2% less and more volume (steps of 0.02 in ln V), and the shape and atoms relaxed, in the same magnetic order, the pressure changes by +3.43 and −3.11 GPa, which is a bulk modulus of 164 GPa. Each 1% of volume changes a by 0.40%, b by 0.31% and c by 0.30%.", "The integral of the spin density's size, which is 2.53 μB per atom, changes by −1.25% when squeezed and by +1.24% when stretched, so d ln m/d ln V is 0.62. The net moment changes by −0.381 and +0.385 μB per formula unit.", "Its elastic constants didn't settle whether the structure is mechanically stable, and these results are for it with its symmetry kept."]}, "run_times": {"this_property": ["r²SCAN relaxation in a fixed cell, 8 runs (16 atoms, 500 k-points, spin-polarised): from 46 s (2 steps) to 61 s (3 steps) on 16 vCPUs (AMD EPYC), summing to 7.2 min."]}}